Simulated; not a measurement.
{"formula": "SrNi2TeO6", "space_group": "R3", "property": "electric field gradients and quadrupole couplings", "method": {"name": "r²SCAN+U (U = 2.4 eV on Ni)", "program": "our DFT code", "known_error": "In our tests on 74 crystals, none a known magnet or with a U, 83 quadrupole couplings lay typically 10% from the measured ones, but small ones can be far off, and in four salts with nearly degenerate d orbitals Fe's Mössbauer splittings were mostly 1.6 to 3 times too large."}, "notes": ["The gradients are for atoms at rest. Vzz is the tensor's principal value of largest size. A coupling is the size of eQVzz/h, for the isotope's tabulated quadrupole moment Q (Stone, IAEA, INDC(NDS)-0833, 2021). A site's number counts its element's sites in the structure's order.", "Spin–orbit coupling is left out, which can move the gradients at and beside Te. In our tests it moved some heavy elements' by next to nothing, and Bi's in Bi₂Se₃ by over half.", "The gradients are those of the magnetic state, whose order, uneven filling of the orbitals or slight distortion can give a site a gradient or an asymmetry that the structure's symmetry forbids. Where it makes a site's atoms differ, the largest is given. An NQR line leaves out the hyperfine field of that order, which would split it.", "The remaining notes are on the crystal's structure and ground state.", "In our tests on oxides of divalent Mn or Ni, the gap in r²SCAN with a U was mostly too narrow, by up to 1.8 eV.", "r²SCAN+U can choose the wrong magnetic order, or give one to a crystal that really has none."], "caution": "Some of these results are doubtful; see the notes after them.", "structure": {"cell": {"a": 5.36, "c": 14.193}, "sites": [["Sr", "3a", 0, 0, 0], ["Ni", "3a", 0, 0, 0.2545], ["Ni", "3a", 0, 0, 0.4566], ["Te", "3a", 0, 0, 0.7701], ["O", "9b", 0.0042, 0.5627, 0.0283], ["O", "9b", 0.0188, 0.3865, 0.5157]], "relaxed_in": "r²SCAN+U (U = 2.4 eV on Ni)", "starting_structure": "a calculated one from the Open Quantum Materials Database"}, "values": {"sites": {"Sr": {"Vzz_1e21_V_per_m2": 8.64, "asymmetry": 0.0, "isotope": "87Sr", "quadrupole_coupling_size_MHz": 63.7, "highest_NQR_line_MHz": 10.6}, "Ni1": {"Vzz_1e21_V_per_m2": 0.012, "asymmetry": 0.0, "isotope": "61Ni", "quadrupole_coupling_size_MHz": 0.048, "highest_NQR_line_MHz": 0.024}, "Ni2": {"Vzz_1e21_V_per_m2": 1.19, "asymmetry": 0.0, "isotope": "61Ni", "quadrupole_coupling_size_MHz": 4.68, "highest_NQR_line_MHz": 2.34}, "Te": {"Vzz_1e21_V_per_m2": 0.39, "asymmetry": 0.0}, "O1": {"Vzz_1e21_V_per_m2": 11.7, "asymmetry": 0.38, "Vzz_axis": "towards a neighbouring Te", "isotope": "17O", "quadrupole_coupling_size_MHz": 7.24, "highest_NQR_line_MHz": 2.11}, "O2": {"Vzz_1e21_V_per_m2": 10.9, "asymmetry": 0.53, "Vzz_axis": "towards a neighbouring Te", "isotope": "17O", "quadrupole_coupling_size_MHz": 6.73, "highest_NQR_line_MHz": 1.92}}}, "ground_state": {"method": "r²SCAN+U", "program": "our DFT code", "energy_above_hull_meV_per_atom": 81, "magnetic_order": "antiferromagnetic"}, "notes_on_the_results": {"notes": ["By Löwdin's projections, O1's p orbital along the axis of Vzz holds 1.52 electrons, and the two across it 1.80 each on average; O2's p orbital along the axis of Vzz holds 1.52 electrons, and the two across it 1.80 each on average. These counts move charge from anions to cations, so they compare only between sites with like neighbours, and to about 0.03 electron. In our tests such counts followed large changes of a gradient, but not always those of about 10%.", "The gradient at Ni1 and Ni2 is less sure than the known error says. In our repeats of gradients over 0.3 × 10²¹ V/m² that passed our other checks, our DFT code's and VASP's sizes differed by over a quarter at 17 of 48 sites of Ni and 12 of 44 of Ir, against 4% of all others.", "The remaining notes are on the crystal's structure and ground state.", "The crystal lies 81 meV per atom above another structure of this formula, one from our own calculations in space group C2/m."]}, "run_times": {"this_property": ["Our DFT code, r²SCAN+U single point with electric field gradients (20 atoms, 196 k-points, spin-polarised): 47 s on 16 vCPUs (AMD EPYC).", "Our DFT code, r²SCAN+U single point (20 atoms, 196 k-points, spin-polarised): 57 s on 16 vCPUs (AMD EPYC).", "Together these used 28 vCPU-minutes."]}}